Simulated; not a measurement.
{"formula": "TlPu3O9", "space_group": "P-1", "property": "relaxed structure and formation energy", "method": {"name": "r²SCAN+U (U = 1 eV on Pu)", "program": "dft", "known_error": "On 18 oxides and halides of Np and Pu in our tests, each left out of the fit of its elements' energies, it missed measured formation enthalpies by 0.04 eV per atom on average, but, partly against estimated enthalpies, it put some halides 0.05 to 0.27 too low."}, "notes": ["A learned potential took the relaxation's first steps, and DFT finished it. No distortion of lower symmetry was looked for, except any that an order of spins or orbitals brings, so the crystal may be unstable against one.", "The values with spin–orbit coupling rest on a further run, with no atom moved and the spins started along c. All the others leave it out.", "The hull is built from a list of measured and predicted phases of these elements, in the same method. Most of those were relaxed by a learned potential and then loosely by DFT, which in a few left the potential's cell as it was.", "The energies of the metals with a U, and of O₂, F₂ and Cl₂, each have a shift that is fitted to measured formation enthalpies.", "The density takes Pu's mass number as 244.", "A label such as Pu1 counts that element's sites, in the structure's order.", "The formation energy is relative to hcp Tl, Pu's fitted energy and O₂'s fitted energy.", "Our list of phases has no other structure of this formula, so none was compared.", "The moments on plutonium are the spins alone, without the orbital moment, which opposes the spin and is usually as large or larger. The real moments on plutonium, and their order, may be quite different, or they may vanish.", "Plutonium has no stable isotope, so this crystal is radioactive.", "The formation energy isn't corrected for spin–orbit coupling.", "In our tests on NpO₂ and PuO₂, the gap in r²SCAN+U was 0.9 to 1.4 eV too narrow (against the measured gaps in McCleskey et al., J. Appl. Phys. 113, 013515, 2013).", "With spin–orbit coupling a gap in r²SCAN+U is usually too narrow, so it needn't be nearer the real one than the gap without.", "r²SCAN+U can choose the wrong magnetic order, or give one to a crystal that really has none.", "With a U, an order of the f orbitals can distort a crystal far more than it really does."], "caution": "Some of these results are doubtful; see the notes after them.", "values": {"formation_energy_eV_per_atom": -2.472, "energy_above_hull_meV_per_atom": 196, "band_gap_eV": 1.06, "gap_is_direct": false, "least_direct_gap_eV": 1.09, "density_g_per_cm3": 8.07, "volume_Å3_per_atom": 17.11, "magnetic_order": "ferromagnetic", "kind_of_order_is_decided_in_this_method": true, "net_moment_μB_per_formula_unit": 7.0, "band_gap_with_spin_orbit_eV": 0.9, "dimensions_of_bonding": 3, "is_polar": false, "nearest_neighbours_Å": {"Pu–O": 1.85, "Tl–O": 2.6}, "neighbours": {"Tl": "4 O at 2.60 to 3.07 Å [TlO₄, all to one side, with angles of 59 to 96°; 2 more O at 3.41 to 3.43 Å]", "Pu1, Pu5 and Pu6": "6 O (4 at 1.85 to 2.06 and 2 at 2.33 to 2.39 Å) [PuO₆ octahedron, uneven bonds, angles 85 to 95°]", "Pu2 and Pu3": "6 O (2 at 1.85 to 1.90 and 4 at 2.20 to 2.36 Å, the nearest two 180° apart) [PuO₆ octahedron, uneven bonds, angles 85 to 95°]", "Pu4": "6 O (2 at 1.87, 2 at 2.14 and 2 at 2.23 Å, the nearest two 180° apart) [PuO₆ octahedron, uneven bonds, angles 87 to 93°]", "O1, O2 and O4": "2 Pu (1 at 1.85 to 1.90 and 1 at 2.31 to 2.39 Å) (140 to 148° apart)", "O3 and O9": "2 Pu at 1.99 to 2.20 Å (144 to 149° apart)", "O5, O7 and O8": "2 Pu (1 at 1.87 to 1.90 and 1 at 2.33 to 2.38 Å) (140 to 143° apart) and 1 Tl at 2.75 to 3.07 Å", "O6": "2 Pu at 2.06 and 2.23 Å (136° apart) and 1 Tl at 2.60 Å"}, "shortest_distances_of_other_pairs_Å": {"Tl–Pu": 3.89, "Pu–Pu": 3.98}, "lowest_mixture_of_other_formulas": [{"formula": "PuO2", "space_group": "Fm-3m", "share_of_atoms": 0.692, "formation_energy_eV_per_atom": -3.613, "structure_is_from": "the Materials Project"}, {"formula": "Tl2O3", "space_group": "Ia-3", "share_of_atoms": 0.192, "formation_energy_eV_per_atom": -0.872, "structure_is_from": "the Materials Project"}, {"formula": "O2", "share_of_atoms": 0.115}], "energy_above_that_mixture_meV_per_atom": 196}, "structure": {"cell": {"a": 7.954, "b": 7.968, "c": 8.075, "alpha": 86.31, "beta": 88.03, "gamma": 60.6}, "sites": [["Tl", "2i", 0.4469, 0.6019, 0.2634], ["Pu", "1a", 0, 0, 0], ["Pu", "1b", 0, 0, 0.5], ["Pu", "1c", 0, 0.5, 0], ["Pu", "1d", 0.5, 0, 0], ["Pu", "1f", 0.5, 0, 0.5], ["Pu", "1g", 0, 0.5, 0.5], ["O", "2i", 0.0427, 0.0411, 0.7786], ["O", "2i", 0.0702, 0.5077, 0.2735], ["O", "2i", 0.0816, 0.694, 0.5393], ["O", "2i", 0.085, 0.6755, 0.9482], ["O", "2i", 0.2663, 0.9117, 0.4602], ["O", "2i", 0.2846, 0.9017, 0.0577], ["O", "2i", 0.311, 0.25, 0.9344], ["O", "2i", 0.3236, 0.2523, 0.5535], ["O", "2i", 0.476, 0.0784, 0.2517]], "relaxed_in": "r²SCAN+U (U = 1 eV on Pu)", "before_relaxation": {"source": "a calculated one from the Alexandria database", "space_group": "P6/mmm", "cell": {"a": 7.973, "c": 4.133}, "sites": [["Tl", "1a", 0, 0, 0], ["Pu", "3g", 0.5, 0, 0.5], ["O", "3f", 0.5, 0, 0], ["O", "6m", 0.2056, 0.4112, 0.5]]}}, "notes_on_the_results": {"notes": ["The crystal's relaxation began in space group P6/mmm with 13 atoms in the primitive cell, and didn't keep that symmetry.", "Through its 4 O, Tl shares edges with 2 Pu, and corners with 4 Pu. Through their 6 O, Pu1 to Pu3 and Pu6 each share corners with 2 Tl and 6 Pu (Pu–O–Pu 136 to 148°). Through their 6 O, Pu4 and Pu5 each share edges with 2 Tl, and corners with 6 Pu (Pu–O–Pu 136 to 149°).", "Occupations of the f shells' natural orbitals, out of 1 for each spin, with U = 1 eV on Pu: Pu3, majority 0.99, 0.98, 0.97, 0.61, 0.26, 0.24, 0.06 and minority 0.40, 0.17, 0.16, 0.06, 0.04, 0.02, 0.00; Pu6, majority 0.99, 0.98, 0.57, 0.49, 0.27, 0.18 × 2 and minority 0.39, 0.31, 0.17, 0.14, 0.13, 0.08, 0.00; Pu4, majority 0.99, 0.97, 0.59, 0.41, 0.30, 0.26, 0.16 and minority 0.43, 0.23, 0.20, 0.13, 0.12, 0.07, 0.00; Pu5, majority 0.99, 0.96, 0.60, 0.46, 0.26, 0.22, 0.16 and minority 0.43, 0.27, 0.18, 0.14, 0.12, 0.08, 0.00. Other sites are left out. These 5f orbitals are found without spin–orbit coupling, which would mix them, so the real states are combinations of them.", "The electrons with a U may settle in several states, and this is the lowest that a search found in this cell. The orbitals with a U have less symmetry than the starting structure, and the atoms were free to follow.", "The band gap is indirect, from the zone-boundary point k = (0.5, 0, 0) to the zone-boundary point k = (0, 0.5, 0.5). Both edges of the gap belong to the majority spin. The least direct gap within one spin lies at the zone-boundary point k = (0.5, 0, 0.5). Here k is in the reciprocal axes of the conventional cell."]}, "run_times": {"relaxation_and_ground_state": ["The learned potential PET-OMat, first guess at the structure, which DFT may not use (13 atoms): 7 s on 4 vCPUs (AMD EPYC).", "r²SCAN+U single point, 10 runs (13 atoms, spin-polarised): from 57 s (54 k-points) to 22 min (48 k-points) on 4 vCPUs (Intel Xeon), summing to 51 min.", "r²SCAN+U single point, 42 runs: from 50 s (13 atoms, 128 k-points, spin-polarised, light settings) to 17 min (26 atoms, 64 k-points, spin-polarised, light settings) on 16 vCPUs, summing to 4.7 h.", "r²SCAN+U single point (26 atoms, 120 k-points, spin-polarised): 15 min on 32 vCPUs (Intel Xeon).", "r²SCAN+U search for the lowest filling of the orbitals, 3 runs (spin-polarised, light settings): from 6.5 min (13 atoms, 12 k-points) to 11 min (26 atoms, 8 k-points) on 4 vCPUs (Intel Xeon), summing to 27 min.", "r²SCAN+U relaxation, with its SCF unconverged, 18 runs (spin-polarised): from 3.5 min (26 atoms, 3×3×3 k-mesh) to 15 min (26 atoms, 120 k-points) on 16 vCPUs (Intel Xeon), summing to 2.4 h.", "r²SCAN+U relaxation, 13 runs (spin-polarised): from 10 min (13 atoms, 420 k-points, 4 steps) to 2.3 h (26 atoms, 48 k-points, 33 steps) on 16 vCPUs, summing to 8.8 h.", "r²SCAN+U relaxation, 9 runs (spin-polarised): from 7.5 min (26 atoms, 48 k-points, 2 steps) to 1.7 h (26 atoms, 48 k-points, 30 steps) on 32 vCPUs (Intel Xeon), summing to 4.7 h.", "r²SCAN+U relaxation, stopped by an error, 3 runs (26 atoms, 48 k-points, spin-polarised): from 82 min (30 steps) to 1.8 h (31 steps) on 32 vCPUs (Intel Xeon), summing to 4.8 h.", "r²SCAN+U relaxation, unconverged, 3 runs (26 atoms, 48 k-points, spin-polarised, 30 steps): 81 min to 2.2 h each on 32 vCPUs (Intel Xeon), summing to 5.8 h.", "r²SCAN+U single point, with its SCF unconverged (26 atoms, 120 k-points, spin-polarised): 11 min on 16 vCPUs (Intel Xeon).", "r²SCAN+U single point with band energies, 4 runs (26 atoms, spin-polarised): from 1.9 min (3×3×3 k-mesh, bands at 17 k-points) to 7.6 min (120 k-points, bands at 117 k-points) on 16 vCPUs (Intel Xeon), summing to 20 min.", "r²SCAN+U+SOC single point with band energies (26 atoms, 3×3×3 k-mesh, bands at 17 k-points): 26 min on 16 vCPUs (Intel Xeon).", "r²SCAN+U+SOC single point with band energies (26 atoms, 3×3×3 k-mesh, with a search for the band edges over many further k-points): 55 min on 32 vCPUs (Intel Xeon).", "Together these used 801 vCPU-hours."]}}